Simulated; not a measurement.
{"series": "Lone atoms going under W(100)", "what_changes": "the guest", "about": "These values are gathered from the members' own records, and the series may have further members that aren't given here. A pair of members is compared in the methods that have both. The methods disagree on it if two put it in opposite orders, each by more than any stated margin, and it's otherwise too close to tell if one is within that margin. Signs are counted likewise. A percentage is null where the mean size is within the margin. Agreement between methods doesn't show that they're right.", "quantities": [{"quantity": "the shallow state's energy over that on the face, in eV", "methods_and_checks": ["Plane-wave PAW DFT in VASP 6.6.1, with its usual datasets at 450 eV. rev-vdW-DF2 made the structures, from the proposals of the learned potential PET-MAD. RPBE, BEEF-vdW and r²SCAN+rVV10 are single points on those, with all lengths scaled to each one's own lattice. The face is an ideal one, in a small cell with no other defect, and energies are electronic unless they say otherwise. The shallow zone is the first 2 to 3 Å under the face, and the deep one the next as many. The values are for one atom going under, while any others stay on the face. Our check against measurements, mostly quoted ones, had only lone atoms in pure metals, with no halogen and only two on a lattice site. It added the interstitials' zero-point energies. For the deepest H's energy against the enthalpy of solution in the bulk, in 14 cases (H), rev-vdW-DF2 was off by a mean 0.11 eV (24% of their mean size), and by 21% in the changes between them, which met our mark. The first figure is 42% in RPBE, 52% in BEEF-vdW and 23% in r²SCAN+rVV10. For the face's state against the deepest, beside the enthalpy of segregation, in 15 cases (C, S, Si and H), rev-vdW-DF2 was off by a mean 0.29 eV (23% of their mean size), and by 56% in the changes between them, which missed our mark. The first figure is 25% in RPBE, 25% in BEEF-vdW and 30% in r²SCAN+rVV10. Those on a lattice site were off by 0.70 eV (50%) and 0.75 eV (79%), against measurements that we had marked beforehand as weak. For the barriers against measured ones, most of which are of diffusion in the bulk and were set beside the inner hop's, in 15 cases (C, H, N and O), rev-vdW-DF2 was off by a mean 0.24 eV (18% of their mean size), and by 34% in the changes between them, which missed our mark. The first figure is 17% in RPBE, 19% in BEEF-vdW and 19% in r²SCAN+rVV10."], "members": [{"member": "H", "rev-vdW-DF2": 1.65, "RPBE": 1.68, "BEEF-vdW": 1.72, "r²SCAN+rVV10": 1.74}, {"member": "B", "note": "The shallow state has one of the film's atoms 1.5 Å off its site, so its energy includes that rearrangement. The top before the deep state may be too high, as another route couldn't be settled in DFT. The search hadn't ended after 120 DFT calculations.", "rev-vdW-DF2": 1.72, "RPBE": 1.72, "BEEF-vdW": 1.69, "r²SCAN+rVV10": 1.74}, {"member": "C", "rev-vdW-DF2": 2.03, "RPBE": 2.07, "BEEF-vdW": 2.04, "r²SCAN+rVV10": 2.05}, {"member": "N", "rev-vdW-DF2": 2.44, "RPBE": 2.55, "BEEF-vdW": 2.61, "r²SCAN+rVV10": 2.57}, {"member": "O", "rev-vdW-DF2": 3.96, "RPBE": 4.43, "BEEF-vdW": 4.38, "r²SCAN+rVV10": 4.34}, {"member": "F", "rev-vdW-DF2": 6.36, "RPBE": 6.8, "BEEF-vdW": 6.76, "r²SCAN+rVV10": 6.75}], "agreement": {"margin": 0.05, "all methods": {"on_each_member's_sign": {"agree": 6, "disagree": 0}, "on_each_pair's_order": {"agree": 14, "disagree": 0, "too_close_to_tell": 1}}, "RPBE against rev-vdW-DF2": {"on_each_member's_sign": {"agree": 6, "disagree": 0}, "on_each_pair's_order": {"agree": 14, "disagree": 0, "too_close_to_tell": 1}, "mean_difference": 0.182, "mean_absolute_difference_as_percent_of_the_mean_size": 6.0, "mean_absolute_difference_in_changes_between_members_as_percent_of_their_mean_size": 11.9}, "BEEF-vdW against rev-vdW-DF2": {"on_each_member's_sign": {"agree": 6, "disagree": 0}, "on_each_pair's_order": {"agree": 14, "disagree": 0, "too_close_to_tell": 1}, "mean_difference": 0.173, "mean_absolute_difference_as_percent_of_the_mean_size": 6.1, "mean_absolute_difference_in_changes_between_members_as_percent_of_their_mean_size": 11.5}, "r²SCAN+rVV10 against rev-vdW-DF2": {"on_each_member's_sign": {"agree": 6, "disagree": 0}, "on_each_pair's_order": {"agree": 14, "disagree": 0, "too_close_to_tell": 1}, "mean_difference": 0.172, "mean_absolute_difference_as_percent_of_the_mean_size": 5.7, "mean_absolute_difference_in_changes_between_members_as_percent_of_their_mean_size": 9.7}}}, {"quantity": "the deep state's energy over that on the face, in eV", "methods_and_checks": ["Plane-wave PAW DFT in VASP 6.6.1, with its usual datasets at 450 eV. rev-vdW-DF2 made the structures, from the proposals of the learned potential PET-MAD. RPBE, BEEF-vdW and r²SCAN+rVV10 are single points on those, with all lengths scaled to each one's own lattice. The face is an ideal one, in a small cell with no other defect, and energies are electronic unless they say otherwise. The shallow zone is the first 2 to 3 Å under the face, and the deep one the next as many. The values are for one atom going under, while any others stay on the face. Our check against measurements, mostly quoted ones, had only lone atoms in pure metals, with no halogen and only two on a lattice site. It added the interstitials' zero-point energies. For the deepest H's energy against the enthalpy of solution in the bulk, in 14 cases (H), rev-vdW-DF2 was off by a mean 0.11 eV (24% of their mean size), and by 21% in the changes between them, which met our mark. The first figure is 42% in RPBE, 52% in BEEF-vdW and 23% in r²SCAN+rVV10. For the face's state against the deepest, beside the enthalpy of segregation, in 15 cases (C, S, Si and H), rev-vdW-DF2 was off by a mean 0.29 eV (23% of their mean size), and by 56% in the changes between them, which missed our mark. The first figure is 25% in RPBE, 25% in BEEF-vdW and 30% in r²SCAN+rVV10. Those on a lattice site were off by 0.70 eV (50%) and 0.75 eV (79%), against measurements that we had marked beforehand as weak. For the barriers against measured ones, most of which are of diffusion in the bulk and were set beside the inner hop's, in 15 cases (C, H, N and O), rev-vdW-DF2 was off by a mean 0.24 eV (18% of their mean size), and by 34% in the changes between them, which missed our mark. The first figure is 17% in RPBE, 19% in BEEF-vdW and 19% in r²SCAN+rVV10."], "members": [{"member": "H", "rev-vdW-DF2": 1.71, "RPBE": 1.75, "BEEF-vdW": 1.8, "r²SCAN+rVV10": 1.82}, {"member": "B", "note": "The shallow state has one of the film's atoms 1.5 Å off its site, so its energy includes that rearrangement. The top before the deep state may be too high, as another route couldn't be settled in DFT. The search hadn't ended after 120 DFT calculations.", "rev-vdW-DF2": 3.22, "RPBE": 3.16, "BEEF-vdW": 3.2, "r²SCAN+rVV10": 3.36}, {"member": "C", "rev-vdW-DF2": 2.93, "RPBE": 2.94, "BEEF-vdW": 2.98, "r²SCAN+rVV10": 3.06}, {"member": "N", "rev-vdW-DF2": 3.06, "RPBE": 3.09, "BEEF-vdW": 3.14, "r²SCAN+rVV10": 3.14}, {"member": "O", "rev-vdW-DF2": 4.47, "RPBE": 4.82, "BEEF-vdW": 4.79, "r²SCAN+rVV10": 4.73}, {"member": "F", "rev-vdW-DF2": 7.15, "RPBE": 7.56, "BEEF-vdW": 7.49, "r²SCAN+rVV10": 7.45}, {"member": "Si", "note": "The deep state isn't the lowest that was found. A structure with one of the film's atoms moved by over 1.5 Å lies 6.33 eV lower, in rev-vdW-DF2 on the structures' mesh, and such structures weren't sought for themselves.", "rev-vdW-DF2": 9.2, "RPBE": 9.0, "BEEF-vdW": 9.14, "r²SCAN+rVV10": 9.74}, {"member": "P", "note": "The deep state isn't the lowest that was found. A structure with one of the film's atoms moved by over 1.5 Å lies 3.17 eV lower, in rev-vdW-DF2 on the structures' mesh, and such structures weren't sought for themselves.", "rev-vdW-DF2": 8.16, "RPBE": 8.01, "BEEF-vdW": 8.15, "r²SCAN+rVV10": 8.65}, {"member": "S", "note": "The deep state has one of the film's atoms 1.5 Å off its site, so its energy includes that rearrangement.", "rev-vdW-DF2": 5.84, "RPBE": 6.02, "BEEF-vdW": 6.13, "r²SCAN+rVV10": 6.3}, {"member": "Cl", "rev-vdW-DF2": 10.44, "RPBE": 10.73, "BEEF-vdW": 10.89, "r²SCAN+rVV10": 11.29}], "agreement": {"margin": 0.05, "all methods": {"on_each_member's_sign": {"agree": 10, "disagree": 0}, "on_each_pair's_order": {"agree": 45, "disagree": 0}}, "RPBE against rev-vdW-DF2": {"on_each_member's_sign": {"agree": 10, "disagree": 0}, "on_each_pair's_order": {"agree": 45, "disagree": 0}, "mean_difference": 0.09, "mean_absolute_difference_as_percent_of_the_mean_size": 3.1, "mean_absolute_difference_in_changes_between_members_as_percent_of_their_mean_size": 7.0}, "BEEF-vdW against rev-vdW-DF2": {"on_each_member's_sign": {"agree": 10, "disagree": 0}, "on_each_pair's_order": {"agree": 45, "disagree": 0}, "mean_difference": 0.153, "mean_absolute_difference_as_percent_of_the_mean_size": 3.0, "mean_absolute_difference_in_changes_between_members_as_percent_of_their_mean_size": 5.9}, "r²SCAN+rVV10 against rev-vdW-DF2": {"on_each_member's_sign": {"agree": 10, "disagree": 0}, "on_each_pair's_order": {"agree": 45, "disagree": 0}, "mean_difference": 0.336, "mean_absolute_difference_as_percent_of_the_mean_size": 6.0, "mean_absolute_difference_in_changes_between_members_as_percent_of_their_mean_size": 7.9}}}, {"quantity": "the barrier from the face to the shallow state, in eV", "methods_and_checks": ["Plane-wave PAW DFT in VASP 6.6.1, with its usual datasets at 450 eV. rev-vdW-DF2 made the structures, from the proposals of the learned potential PET-MAD. RPBE, BEEF-vdW and r²SCAN+rVV10 are single points on those, with all lengths scaled to each one's own lattice. The face is an ideal one, in a small cell with no other defect, and energies are electronic unless they say otherwise. The shallow zone is the first 2 to 3 Å under the face, and the deep one the next as many. The values are for one atom going under, while any others stay on the face. Our check against measurements, mostly quoted ones, had only lone atoms in pure metals, with no halogen and only two on a lattice site. It added the interstitials' zero-point energies. For the deepest H's energy against the enthalpy of solution in the bulk, in 14 cases (H), rev-vdW-DF2 was off by a mean 0.11 eV (24% of their mean size), and by 21% in the changes between them, which met our mark. The first figure is 42% in RPBE, 52% in BEEF-vdW and 23% in r²SCAN+rVV10. For the face's state against the deepest, beside the enthalpy of segregation, in 15 cases (C, S, Si and H), rev-vdW-DF2 was off by a mean 0.29 eV (23% of their mean size), and by 56% in the changes between them, which missed our mark. The first figure is 25% in RPBE, 25% in BEEF-vdW and 30% in r²SCAN+rVV10. Those on a lattice site were off by 0.70 eV (50%) and 0.75 eV (79%), against measurements that we had marked beforehand as weak. For the barriers against measured ones, most of which are of diffusion in the bulk and were set beside the inner hop's, in 15 cases (C, H, N and O), rev-vdW-DF2 was off by a mean 0.24 eV (18% of their mean size), and by 34% in the changes between them, which missed our mark. The first figure is 17% in RPBE, 19% in BEEF-vdW and 19% in r²SCAN+rVV10."], "members": [{"member": "H", "rev-vdW-DF2": 1.65, "RPBE": 1.68, "BEEF-vdW": 1.72, "r²SCAN+rVV10": 1.74}, {"member": "B", "note": "The shallow state has one of the film's atoms 1.5 Å off its site, so its energy includes that rearrangement. The top before the deep state may be too high, as another route couldn't be settled in DFT. The search hadn't ended after 120 DFT calculations.", "rev-vdW-DF2": 2.45, "RPBE": 2.44, "BEEF-vdW": 2.47, "r²SCAN+rVV10": 2.57}, {"member": "C", "rev-vdW-DF2": 2.68, "RPBE": 2.7, "BEEF-vdW": 2.69, "r²SCAN+rVV10": 2.78}, {"member": "N", "rev-vdW-DF2": 4.51, "RPBE": 4.5, "BEEF-vdW": 4.57, "r²SCAN+rVV10": 4.79}, {"member": "O", "rev-vdW-DF2": 4.66, "RPBE": 4.99, "BEEF-vdW": 4.99, "r²SCAN+rVV10": 5.03}, {"member": "F", "rev-vdW-DF2": 6.72, "RPBE": 7.14, "BEEF-vdW": 7.1, "r²SCAN+rVV10": 7.11}], "agreement": {"margin": 0.05, "all methods": {"on_each_member's_sign": {"agree": 6, "disagree": 0}, "on_each_pair's_order": {"agree": 15, "disagree": 0}}, "RPBE against rev-vdW-DF2": {"on_each_member's_sign": {"agree": 6, "disagree": 0}, "on_each_pair's_order": {"agree": 15, "disagree": 0}, "mean_difference": 0.13, "mean_absolute_difference_as_percent_of_the_mean_size": 3.6, "mean_absolute_difference_in_changes_between_members_as_percent_of_their_mean_size": 9.4}, "BEEF-vdW against rev-vdW-DF2": {"on_each_member's_sign": {"agree": 6, "disagree": 0}, "on_each_pair's_order": {"agree": 15, "disagree": 0}, "mean_difference": 0.145, "mean_absolute_difference_as_percent_of_the_mean_size": 3.8, "mean_absolute_difference_in_changes_between_members_as_percent_of_their_mean_size": 8.3}, "r²SCAN+rVV10 against rev-vdW-DF2": {"on_each_member's_sign": {"agree": 6, "disagree": 0}, "on_each_pair's_order": {"agree": 15, "disagree": 0}, "mean_difference": 0.225, "mean_absolute_difference_as_percent_of_the_mean_size": 6.0, "mean_absolute_difference_in_changes_between_members_as_percent_of_their_mean_size": 7.3}}}, {"quantity": "the barrier from the shallow state to the deep state, in eV", "methods_and_checks": ["Plane-wave PAW DFT in VASP 6.6.1, with its usual datasets at 450 eV. rev-vdW-DF2 made the structures, from the proposals of the learned potential PET-MAD. RPBE, BEEF-vdW and r²SCAN+rVV10 are single points on those, with all lengths scaled to each one's own lattice. The face is an ideal one, in a small cell with no other defect, and energies are electronic unless they say otherwise. The shallow zone is the first 2 to 3 Å under the face, and the deep one the next as many. The values are for one atom going under, while any others stay on the face. Our check against measurements, mostly quoted ones, had only lone atoms in pure metals, with no halogen and only two on a lattice site. It added the interstitials' zero-point energies. For the deepest H's energy against the enthalpy of solution in the bulk, in 14 cases (H), rev-vdW-DF2 was off by a mean 0.11 eV (24% of their mean size), and by 21% in the changes between them, which met our mark. The first figure is 42% in RPBE, 52% in BEEF-vdW and 23% in r²SCAN+rVV10. For the face's state against the deepest, beside the enthalpy of segregation, in 15 cases (C, S, Si and H), rev-vdW-DF2 was off by a mean 0.29 eV (23% of their mean size), and by 56% in the changes between them, which missed our mark. The first figure is 25% in RPBE, 25% in BEEF-vdW and 30% in r²SCAN+rVV10. Those on a lattice site were off by 0.70 eV (50%) and 0.75 eV (79%), against measurements that we had marked beforehand as weak. For the barriers against measured ones, most of which are of diffusion in the bulk and were set beside the inner hop's, in 15 cases (C, H, N and O), rev-vdW-DF2 was off by a mean 0.24 eV (18% of their mean size), and by 34% in the changes between them, which missed our mark. The first figure is 17% in RPBE, 19% in BEEF-vdW and 19% in r²SCAN+rVV10."], "members": [{"member": "H", "rev-vdW-DF2": 0.42, "RPBE": 0.41, "BEEF-vdW": 0.43, "r²SCAN+rVV10": 0.46}, {"member": "B", "note": "The shallow state has one of the film's atoms 1.5 Å off its site, so its energy includes that rearrangement. The top before the deep state may be too high, as another route couldn't be settled in DFT. The search hadn't ended after 120 DFT calculations.", "rev-vdW-DF2": 3.29, "RPBE": 3.24, "BEEF-vdW": 3.33, "r²SCAN+rVV10": 3.59}, {"member": "N", "rev-vdW-DF2": 1.4, "RPBE": 1.31, "BEEF-vdW": 1.33, "r²SCAN+rVV10": 1.5}, {"member": "O", "rev-vdW-DF2": 0.62, "RPBE": 0.49, "BEEF-vdW": 0.5, "r²SCAN+rVV10": 0.52}, {"member": "F", "rev-vdW-DF2": 0.87, "RPBE": 0.82, "BEEF-vdW": 0.79, "r²SCAN+rVV10": 0.76}], "agreement": {"margin": 0.05, "all methods": {"on_each_member's_sign": {"agree": 5, "disagree": 0}, "on_each_pair's_order": {"agree": 10, "disagree": 0}}, "RPBE against rev-vdW-DF2": {"on_each_member's_sign": {"agree": 5, "disagree": 0}, "on_each_pair's_order": {"agree": 10, "disagree": 0}, "mean_difference": -0.066, "mean_absolute_difference_as_percent_of_the_mean_size": 5.0, "mean_absolute_difference_in_changes_between_members_as_percent_of_their_mean_size": 4.3}, "BEEF-vdW against rev-vdW-DF2": {"on_each_member's_sign": {"agree": 5, "disagree": 0}, "on_each_pair's_order": {"agree": 10, "disagree": 0}, "mean_difference": -0.044, "mean_absolute_difference_as_percent_of_the_mean_size": 4.8, "mean_absolute_difference_in_changes_between_members_as_percent_of_their_mean_size": 6.3}, "r²SCAN+rVV10 against rev-vdW-DF2": {"on_each_member's_sign": {"agree": 5, "disagree": 0}, "on_each_pair's_order": {"agree": 10, "disagree": 0}, "mean_difference": 0.046, "mean_absolute_difference_as_percent_of_the_mean_size": 9.8, "mean_absolute_difference_in_changes_between_members_as_percent_of_their_mean_size": 15.6}}}]}